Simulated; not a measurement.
{"material": "HfO2 with uncompensated vacancies on 3.12% of the O sites, as a (001) film at +2% biaxial strain", "series": ["HfO2 with n uncompensated anion vacancies, in a cell of 32 formula units, as a (001) film at +2% strain: the number n changes", "Fluorite oxides with 2 uncompensated anion vacancies, in a cell of 32 formula units, as a (001) film at +2% strain: the host changes", "HfO2 with 2 uncompensated anion vacancies, in a cell of 32 formula units, as a (001) film: the strain changes"], "method": "Plane-wave PAW DFT in our DFT code, with static nuclei, in a neutral periodic cell of 32 formula units, Hf32O62. Structures were searched with the learned potential PET-MAD, which also proposed the steps, and relaxed on r²SCAN+rVV10's forces at the k-point (¼, ¼, ¼). Values in r²SCAN, PBEsol and LDA are each relaxed again in that functional, on its own lattice, and HSE06's are single points on the r²SCAN+rVV10 structures. Energies, gaps and charges are taken on four k-points that include Γ, after a search for lower electronic states, which also tries spin in the main method, and in the others if the gap is narrow. A gap is between the last filled and the first empty level there, a defect's included. The smooth cutoff is centred at 570 eV, or 510 eV in HSE06. The film is a bulk cell with no surfaces, whose plane is held at this strain from the same composition's stress-free polar phase (positive is tensile). It can stretch and shear out of that plane. The polar phase's long axis is a, its polar and spacer layers alternate along b, and its polar axis is c. Space groups are those of the pure oxides. The starting state was tested for a plateau by relaxing its atoms further, towards 0.001 eV/Å, and then its cell if they moved, and any fall of over 0.5 meV per formula unit was kept. The reversed states and any minimum on a route weren't tested so. Coordinations are Hoppe's effective ones, with their weighted bond lengths. The dopants' and vacancies' sites aren't searched again in the reversed state, so it can differ in energy. Uniform reversal is a climbing elastic band on which the rows of anions along c are held in step, as is the ions' net shift along a and b. The atoms are otherwise free. A barrier is its top over the starting state. That top wasn't tested for a second unstable direction, so a lower way may lie beside it. The polarisation is half the charge that a reversal moves along c, by Berry phases. Those phases, and the images' and the reversed state's energies, are at (¼, ¼, ¼). The steepest slope is the field along c at which the band's own path would run downhill throughout. Nothing is relaxed in a field, so it only estimates the intrinsic coercive field. Real films switch by nuclei and moving walls, at lower fields. The free path holds no atoms, and its barrier depends on the cell's size. It was searched with PET-MAD, on which its way between the saddles rests. The other methods have only the saddle that is highest in the main one. PET-MAD would relax an uncompensated vacancy as a charged one, so it searched with those filled, and DFT refined the summits with them empty. So a path that begins at such a vacancy wasn't looked for.", "known_errors": ["The checks against measurements give mean differences, for r²SCAN+rVV10 unless another method is named. Our marks were set beforehand. A value's is in brackets, and changes between compositions or stresses have to be within 50% of their size, with 80% going the right way.", "The polarisation by the tetragonal route, against spontaneous ones inferred from Y-doped HfO2 films: 12% off on 3 values (mark 20%). This met our marks.", "That polarisation, against √3 times the remanent one of (111) HfO2 films with Ce, Y or Zr: 2.1 times as large on 5 values (mark 20%); the changes are 46% off; 2 of 2 go the right way. This missed our marks. A remanent value counts only the part of a film that is polar and switches.", "The steepest slope of a uniform reversal's energy against its polarisation, on the route where it's least, against the coercive fields along c of (111) HfO2 films with Ce, Y or Zr: 7.7 times as large on 5 values (mark 50%). This missed our marks. Films switch by nuclei and moving walls.", "Barriers have no measured values. Other dopants weren't checked, nor the effects of vacancies or strain.", "VASP's r²SCAN+rVV10 differs by 4% on 22 barriers (of 74 meV per formula unit on average).", "In undoped crystals, on 24 barriers (of 106 meV per formula unit on average), the differences from the RPA are 5% for r²SCAN+rVV10, 7% for r²SCAN, 5% for PBEsol, 9% for LDA and 12% for HSE06.", "The free path is searched twice, the second time harder, and the lower sound one is kept. ", "Our DFT code warns that the Berry phases' mesh is coarse, but 2×2×4 k-points changed 15 polarisations by 0.3% at most.", "Another quasi-random arrangement of the dopants changed 48 uniform barriers by 11% on average, and 37 meV per formula unit at most."], "doubts": ["Some of these results are doubtful; see the notes after them."], "starting_state": {"r²SCAN+rVV10": {"a_b_c_A": [5.335, 5.115, 4.965], "angles_deg": [90.0, 90.2, 90.0], "volume_per_cation_site_A3": 33.87, "by_element": {"Hf": {"coordination": 6.5, "bond_A": 2.142, "bader_charge_e": 2.65}, "O": {"coordination": 3.4, "bond_A": 2.142, "bader_charge_e": -1.37}}, "mean_anion_shifts_from_fluorite_A": {"tetragonal_along_a": 0.38, "polar_along_c": 0.285, "antipolar_along_c": 0.288}, "mean_stress_in_the_plane_GPa": 8.7}, "gap_eV": {"r²SCAN+rVV10": 1.52, "HSE06": 2.09}}, "uniform_reversal": {"by the tetragonal structure": {"motion": "The threefold oxygens go back through their fluorite sites, and the same layers end polar.", "barrier_meV_per_formula_unit": null, "polarisation_uC_per_cm2": {"r²SCAN+rVV10": 48.8, "r²SCAN": 45.8, "PBEsol": 49.4, "LDA": 53.1}, "reversed_state's_energy_meV_per_formula_unit": {"r²SCAN+rVV10": 0.0, "r²SCAN": 0.0, "PBEsol": 0.0, "LDA": 0.1}, "no_field": "The r²SCAN+rVV10 band left this route.", "r²SCAN+rVV10": {"tetragonal_minimum": "none, so the band may pass by other structures", "note": "A structure on the way lies below both polar states, so they're only metastable against it.", "anions'_mean_travel_against_the_cations_A": 0.571, "effective_charge_of_an_anion_over_that_travel_e": -1.86, "images": {"charge_switched_uC_per_cm2": [0.0, 8.2, 16.4, 25.4, 34.4, 42.0, 47.8, 47.9, 47.8, 47.5, 47.6, 48.2, 48.8, 41.1, 31.3, 19.2, 4.5, 9.3, 17.4, 31.2, 44.2, 49.3, 55.7, 67.7, 81.3, 89.7, 97.5], "energy_meV_per_formula_unit": [0.0, 16.7, 18.9, 24.0, 12.4, -21.8, -26.8, 14.8, 55.1, 69.1, 63.2, 36.7, -10.6, -7.5, 28.8, 40.0, 27.5, 49.6, 37.7, 26.5, -20.5, -45.9, -20.4, 21.7, 19.1, 16.2, 0.0], "largest_force_left_eV_per_A": 1.56}}, "top": {"r²SCAN+rVV10": {"a_b_c_A": [5.335, 5.115, 5.023], "angles_deg": [89.9, 95.1, 90.0], "volume_per_cation_site_A3": 34.13, "by_element": {"Hf": {"coordination": 5.9, "bond_A": 2.115, "bader_charge_e": 2.65}, "O": {"coordination": 3.1, "bond_A": 2.12, "bader_charge_e": -1.37}}, "mean_anion_shifts_from_fluorite_A": {"tetragonal_along_a": 0.345, "polar_along_c": 0.008, "antipolar_along_c": -0.015}, "mean_stress_in_the_plane_GPa": 5.3}, "gap_eV": {"r²SCAN+rVV10": 1.7, "HSE06": 2.28}}}, "with the layers changing roles": {"motion": "The spacer layers turn polar as the polar ones turn into spacers. Halfway is the Pbcn structure, or the tetragonal one where the antipolar shift vanishes.", "barrier_meV_per_formula_unit": {"r²SCAN+rVV10": 36.4, "r²SCAN": 28.2, "PBEsol": 32.1, "LDA": 41.6, "HSE06": 26.2}, "polarisation_uC_per_cm2": {"r²SCAN+rVV10": 47.6, "r²SCAN": 44.5, "PBEsol": 48.4, "LDA": 52.3}, "steepest_slope_as_a_field_there_and_back_MV_per_cm": {"r²SCAN+rVV10": [30.4, 31.5], "r²SCAN": [30.7, 33.4], "PBEsol": [31.1, 34.5], "LDA": [32.7, 36.3]}, "reversed_state's_energy_meV_per_formula_unit": {"r²SCAN+rVV10": 18.3, "r²SCAN": 17.9, "PBEsol": 16.4, "LDA": 15.8}, "antipolar_shift_near_halfway_A": {"r²SCAN+rVV10": 0.27, "r²SCAN": 0.27, "PBEsol": 0.27, "LDA": 0.26}, "r²SCAN+rVV10": {"note": "A structure on the way lies below both polar states, so they're only metastable against it.", "anions'_mean_travel_against_the_cations_A": 0.541, "effective_charge_of_an_anion_over_that_travel_e": -1.92, "images": {"charge_switched_uC_per_cm2": [0.0, 3.8, 8.0, 11.8, 14.9, 18.0, 21.6, 26.1, 30.7, 35.9, 40.8, 45.0, 46.9, 50.1, 53.9, 58.4, 63.7, 69.8, 75.0, 76.9, 79.3, 82.9, 86.2, 90.7, 95.1], "energy_meV_per_formula_unit": [0.0, 7.8, 21.4, 27.7, 25.1, 18.7, 16.7, 19.7, 17.6, 5.8, -16.8, -41.1, -55.7, -48.1, -23.9, 1.5, 19.4, 24.8, 24.2, 25.0, 31.7, 36.4, 33.7, 24.6, 18.3], "largest_force_left_eV_per_A": 0.07}}, "top": {"r²SCAN+rVV10": {"a_b_c_A": [5.335, 5.115, 5.022], "angles_deg": [90.0, 87.4, 90.0], "volume_per_cation_site_A3": 34.22, "by_element": {"Hf": {"coordination": 6.2, "bond_A": 2.124, "bader_charge_e": 2.65}, "O": {"coordination": 3.3, "bond_A": 2.126, "bader_charge_e": -1.37}}, "mean_anion_shifts_from_fluorite_A": {"tetragonal_along_a": 0.391, "polar_along_c": -0.192, "antipolar_along_c": 0.258}, "mean_stress_in_the_plane_GPa": 5.6}, "gap_eV": {"r²SCAN+rVV10": 1.6, "HSE06": 2.15}}}, "across the cation planes": {"motion": "The threefold oxygens go on through a plane of cations, by the Pbcm structure. That moves charge the opposite way to the other two routes.", "barrier_meV_per_formula_unit": {"r²SCAN+rVV10": 140.8, "r²SCAN": 163.1, "PBEsol": 140.2, "LDA": 122.9, "HSE06": 182.5}, "polarisation_uC_per_cm2": {"r²SCAN+rVV10": 68.6, "r²SCAN": 70.9, "PBEsol": 68.1, "LDA": 66.4}, "steepest_slope_as_a_field_there_and_back_MV_per_cm": {"r²SCAN+rVV10": [14.8, 14.8], "r²SCAN": [16.3, 16.3], "PBEsol": [14.9, 15.0], "LDA": [14.1, 14.0]}, "reversed_state's_energy_meV_per_formula_unit": {"r²SCAN+rVV10": 0.0, "r²SCAN": 0.0, "PBEsol": 0.0, "LDA": 0.0}, "r²SCAN+rVV10": {"anions'_mean_travel_against_the_cations_A": 0.71, "effective_charge_of_an_anion_over_that_travel_e": -2.11, "images": {"charge_switched_uC_per_cm2": [0.0, 7.8, 18.4, 32.6, 49.9, 68.7, 87.3, 104.5, 118.8, 129.5, 137.3], "energy_meV_per_formula_unit": [0.0, 8.6, 37.2, 81.2, 123.3, 140.7, 123.5, 81.9, 37.5, 8.6, 0.0], "largest_force_left_eV_per_A": 0.06}}, "top": {"r²SCAN+rVV10": {"a_b_c_A": [5.335, 5.115, 4.75], "volume_per_cation_site_A3": 32.4, "by_element": {"Hf": {"coordination": 6.3, "bond_A": 2.145, "bader_charge_e": 2.64}, "O": {"coordination": 3.2, "bond_A": 2.137, "bader_charge_e": -1.36}}, "mean_anion_shifts_from_fluorite_A": {"tetragonal_along_a": 0.39, "polar_along_c": 0.613, "antipolar_along_c": 0.613}, "mean_stress_in_the_plane_GPa": 8.4}, "gap_eV": {"r²SCAN+rVV10": 1.89, "HSE06": 2.44}}}}, "easiest_uniform_route": {"r²SCAN+rVV10": "with the layers changing roles", "r²SCAN": "with the layers changing roles", "PBEsol": "with the layers changing roles", "LDA": "with the layers changing roles", "HSE06": "with the layers changing roles"}, "lowest_free_path_found": {"search": "PET-MAD relaxed 14 paths, towards 3 reversed states. The one that was kept, by its r²SCAN+rVV10 top, began as the route with the layers changing roles, taken as a moving front. It has 2 high summits in PET-MAD, of which r²SCAN+rVV10 refined 1.", "barrier_meV_per_formula_unit": {"r²SCAN+rVV10": 34.7, "r²SCAN": 26.8, "PBEsol": 30.3, "LDA": 39.4, "HSE06": 24.7}, "note": "Its rows of oxygen are in step at its top, as at a saddle of uniform reversal, though a single atom can lead the motion there.", "PET-MAD": {"deepest_well_on_the_way_under_both_polar_states_meV_per_formula_unit": 84}, "r²SCAN+rVV10": {"barrier_eV_per_cell": 1.11, "rows_of_oxygen_at_the_top": {"under a fifth of the way": 0, "on their way": 1, "over four fifths of the way": 15}}, "top": {"r²SCAN+rVV10": {"a_b_c_A": [5.335, 5.115, 5.021], "angles_deg": [90.1, 87.4, 90.0], "volume_per_cation_site_A3": 34.22, "by_element": {"Hf": {"coordination": 6.2, "bond_A": 2.125, "bader_charge_e": 2.65}, "O": {"coordination": 3.3, "bond_A": 2.127, "bader_charge_e": -1.37}}, "mean_anion_shifts_from_fluorite_A": {"tetragonal_along_a": 0.392, "polar_along_c": -0.193, "antipolar_along_c": 0.259}, "mean_stress_in_the_plane_GPa": 5.7}, "gap_eV": {"r²SCAN+rVV10": 1.58, "HSE06": 2.13}}}, "changes": {"from": "HfO2 with uncompensated vacancies on 3.12% of the O sites, as a (001) film at 0% biaxial strain", "the barrier to uniform reversal with the layers changing roles, in meV per formula unit": "Not compared, as the two cases' bands pass by different structures halfway.", "the barrier to uniform reversal across the cation planes, in meV per formula unit": {"r²SCAN+rVV10": -7.3, "r²SCAN": -1.7, "PBEsol": -8.3, "LDA": -16.7, "HSE06": -0.7, "methods_agree_on_the_sign": "too close to tell"}, "the barrier on the lowest free path found, in meV per formula unit": {"r²SCAN+rVV10": -4.9, "r²SCAN": -13.6, "PBEsol": -6.2, "LDA": 1.3, "HSE06": -18.5, "methods_agree_on_the_sign": "too close to tell", "note": "The two paths lead to different reversed states, by different routes, which the methods can rank differently. The two paths differ in kind, as only one has its rows in step at its top."}, "the polarisation that reverses by the tetragonal structure, in μC/cm²": {"r²SCAN+rVV10": -6.4, "r²SCAN": -7.4, "PBEsol": -6.4, "LDA": -5.2, "methods_agree_on_the_sign": "yes"}, "the polarisation that reverses across the cation planes, in μC/cm²": {"r²SCAN+rVV10": 1.7, "r²SCAN": 2.6, "PBEsol": 1.6, "LDA": 0.4, "methods_agree_on_the_sign": "yes"}}, "r²SCAN+rVV10_structure_at_the_top_with_the_layers_changing_roles": {"cell_A": [[10.669, 0.0, 0.0], [0.0, 10.23, 0.0], [0.459, 0.001, 10.033]], "fractional_positions": {"Hf": "0.0103 0.9895 0.0371; 0.0270 0.9870 0.5280; 0.9841 0.2575 0.2839; 0.9845 0.2436 0.7723; 0.0201 0.4886 0.0289; 0.0135 0.4898 0.5384; 0.9870 0.7413 0.2693; 0.9821 0.7591 0.7845; 0.2379 0.0163 0.2641; 0.2335 0.9918 0.7878; 0.2683 0.2658 0.0304; 0.2643 0.2602 0.5410; 0.2326 0.4912 0.2864; 0.2348 0.5089 0.7710; 0.2618 0.7610 0.0386; 0.2742 0.7641 0.5288; 0.5086 0.9916 0.0405; 0.5233 0.9870 0.5322; 0.4810 0.2571 0.2872; 0.4851 0.2439 0.7765; 0.5217 0.4868 0.0312; 0.5139 0.4895 0.5405; 0.4862 0.7388 0.2702; 0.4824 0.7577 0.7855; 0.7332 0.0096 0.2708; 0.7322 0.9906 0.7858; 0.7706 0.2637 0.0308; 0.7644 0.2586 0.5392; 0.7326 0.4906 0.2875; 0.7351 0.5068 0.7725; 0.7612 0.7601 0.0387; 0.7749 0.7623 0.5299", "O": "0.0668 0.0952 0.3499; 0.1748 0.0996 0.6178; 0.0665 0.0935 0.8644; 0.1126 0.3570 0.1578; 0.1367 0.3565 0.4121; 0.1109 0.3620 0.6633; 0.1610 0.3792 0.9123; 0.1697 0.6022 0.1195; 0.0657 0.5908 0.3628; 0.1773 0.5960 0.5995; 0.0647 0.5963 0.8545; 0.1110 0.8685 0.1635; 0.1743 0.8854 0.4140; 0.1144 0.8559 0.6597; 0.1335 0.8566 0.9121; 0.3176 0.1585 0.3679; 0.4267 0.1531 0.6077; 0.3159 0.1534 0.8624; 0.3620 0.3866 0.1614; 0.3859 0.3939 0.4136; 0.3613 0.3878 0.6654; 0.4109 0.3737 0.9155; 0.4227 0.6506 0.1012; 0.3158 0.6533 0.3545; 0.4227 0.6485 0.6208; 0.3137 0.6590 0.8644; 0.3612 0.8892 0.1632; 0.4253 0.8618 0.4176; 0.3641 0.8947 0.6599; 0.3850 0.8917 0.9118; 0.6692 0.1005 0.1024; 0.5643 0.0956 0.3569; 0.6742 0.0990 0.6191; 0.5640 0.0911 0.8654; 0.6122 0.3574 0.1619; 0.6373 0.3570 0.4148; 0.6111 0.3614 0.6655; 0.6621 0.3777 0.9146; 0.6702 0.6014 0.1199; 0.5660 0.5907 0.3646; 0.6777 0.5956 0.6012; 0.5654 0.5953 0.8563; 0.6088 0.8635 0.1634; 0.6727 0.8843 0.4159; 0.6141 0.8549 0.6601; 0.6344 0.8575 0.9130; 0.9231 0.1505 0.1165; 0.8162 0.1578 0.3631; 0.9287 0.1536 0.6010; 0.8154 0.1532 0.8574; 0.8624 0.3943 0.1600; 0.8869 0.3919 0.4127; 0.8610 0.3873 0.6641; 0.9116 0.3725 0.9138; 0.9248 0.6548 0.0995; 0.8169 0.6534 0.3550; 0.9234 0.6492 0.6194; 0.8142 0.6583 0.8641; 0.8592 0.8888 0.1637; 0.9233 0.8649 0.4155; 0.8642 0.8942 0.6594; 0.8842 0.8929 0.9116"}}, "notes_on_the_results": {"doubts": ["In r²SCAN+rVV10 the band by the tetragonal structure doubles back, so its top (69.2 meV per formula unit) isn't counted as this route's barrier, and nor are the other methods'.", "In r²SCAN+rVV10 the band with the layers changing roles passes through a structure 56 meV per formula unit below both polar states. The barrier that is given counts from the start, and the climb out of that structure is larger.", "In PET-MAD the free path passes through a structure 84 meV per formula unit below both polar states. The barrier that is given counts from the start, and the climb out of that structure is larger.", "The free path's top lies at 0.51 eV a cell in PET-MAD and 1.11 in r²SCAN+rVV10, where an atom has moved 0.19 Å from the path. So the search is a poor guide here, and it wasn't tested that this saddle still joins the two states."]}, "run_times": ["tighter r²SCAN+rVV10 relaxations of the phases in our DFT code, 5 runs (94 atoms): 71 to 177 s each on 8 vCPUs (AMD EPYC, Intel Xeon).", "one route's r²SCAN+rVV10 relaxations and elastic bands in our DFT code, with starts and steps from PET-MAD, 4 runs (94 atoms): 3,445 to 11,478 s each on 8 vCPUs (AMD EPYC, Intel Xeon).", "a search for paths with PET-MAD, and its r²SCAN+rVV10 saddles in our DFT code, 2 runs (94 atoms): 1,473 to 2,220 s each on 16 vCPUs (Intel Xeon).", "r²SCAN+rVV10 single points in our DFT code, with a search for lower electronic states and Bader charges (94 atoms): 5,494 s on 8 vCPUs (AMD EPYC 9755).", "the phases, bands and saddle relaxed again in r²SCAN, in our DFT code, with steps from PET-MAD (94 atoms): 8,826 s on 8 vCPUs (Intel Xeon).", "tighter r²SCAN relaxations of the phases in our DFT code (94 atoms): 252 s on 8 vCPUs (AMD EPYC 9755).", "r²SCAN single points in our DFT code, with a search for lower electronic states (94 atoms): 841 s on 8 vCPUs (AMD EPYC 9755).", "the phases, bands and saddle relaxed again in PBEsol, in our DFT code, with steps from PET-MAD (94 atoms): 9,018 s on 8 vCPUs (AMD EPYC 9755).", "tighter PBEsol relaxations of the phases in our DFT code (94 atoms): 215 s on 8 vCPUs (AMD EPYC 9755).", "PBEsol single points in our DFT code, with a search for lower electronic states (94 atoms): 215 s on 8 vCPUs (AMD EPYC 9755).", "the phases, bands and saddle relaxed again in LDA, in our DFT code, with steps from PET-MAD (94 atoms): 10,320 s on 8 vCPUs (AMD EPYC 9755).", "tighter LDA relaxations of the phases in our DFT code (94 atoms): 161 s on 8 vCPUs (AMD EPYC 9755).", "LDA single points in our DFT code, with a search for lower electronic states (94 atoms): 187 s on 8 vCPUs (AMD EPYC 9755).", "HSE06 single points in our DFT code, with a search for lower electronic states (94 atoms): 236 s on one H100.", "r²SCAN+rVV10 single points in our DFT code, with a search for lower electronic states and Berry phases (94 atoms): 4,095 s on 8 vCPUs (AMD EPYC 9755).", "r²SCAN single points in our DFT code, with a search for lower electronic states and Berry phases (94 atoms): 5,164 s on 8 vCPUs (AMD EPYC 9755).", "PBEsol single points in our DFT code, with a search for lower electronic states and Berry phases (94 atoms): 1,402 s on 8 vCPUs (AMD EPYC 9755).", "LDA single points in our DFT code, with a search for lower electronic states and Berry phases (94 atoms): 1,253 s on 8 vCPUs (AMD EPYC 9755)."]}